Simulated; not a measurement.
{"series": "SiF2(CH3)2*, on the clean faces of conductors", "what_changes": "the face", "about": "These values are gathered from the members' own records, and the series may have further members that aren't given here. A pair of members is compared in the methods that have both. The methods disagree on it if two put it in opposite orders, each by more than any stated margin, and it's otherwise too close to tell if one is within that margin. Signs are counted likewise. A percentage is null where the mean size is within the margin. Agreement between methods doesn't show that they're right.", "quantities": [{"quantity": "the energy of SiF2(CH3)2(g) → SiF2(CH3)2*, in eV", "methods_and_checks": ["Plane-wave PAW DFT. rev-vdW-DF2 made the structures and vibrations, from starts that learned potentials proposed, and r²SCAN+rVV10, optB88-vdW and RPBE are single points on those structures. optB88-vdW is close kin to rev-vdW-DF2, so their agreement shows little, and RPBE has no dispersion, so it binds large fragments too weakly. A star marks what is adsorbed. Each fragment is alone in its cell on a clean face, where a film that grows is crowded and rough. Energies are electronic, with no zero-point energy unless they say so. Against 9 binding energies of H, O and small molecules on Ru, Rh and Ir, derived from measurements, the mean absolute error was 0.33 eV (29% of the mean size) in rev-vdW-DF2, 0.49 (43%) in r²SCAN+rVV10, 0.33 (29%) in optB88-vdW and 0.29 (25%) in RPBE. In rev-vdW-DF2, all of them were too strong. RPBE's error is mostly that of NH₃ and two alkanes, which it binds too weakly or not at all. In rev-vdW-DF2, 7 differences between them of over 0.2 eV (0.61 on average) were 25% off, and 100% had the right sign. So rev-vdW-DF2 missed our pass mark (0.2 eV and 25%, with differences under 50% off and 85% right in sign). Trends between faces are barely tested. No measured case had a halogen, a precursor or a large ligand, or was on Mo or a compound."], "members": [{"member": "Mo(110)", "rev-vdW-DF2": -0.45, "r²SCAN+rVV10": -0.58, "optB88-vdW": -0.54, "RPBE": 0.2}, {"member": "Pt(111)", "rev-vdW-DF2": -0.4, "r²SCAN+rVV10": -0.54, "optB88-vdW": -0.51, "RPBE": 0.24}, {"member": "Ru(0001)", "rev-vdW-DF2": -0.4, "r²SCAN+rVV10": -0.57, "optB88-vdW": -0.5, "RPBE": 0.28}, {"member": "W(110)", "rev-vdW-DF2": -0.44, "r²SCAN+rVV10": -0.59, "optB88-vdW": -0.53, "RPBE": 0.24}], "agreement": {"margin": 0.05, "all methods but RPBE": {"on_each_member's_sign": {"agree": 4, "disagree": 0}, "on_each_pair's_order": {"agree": 0, "disagree": 0, "too_close_to_tell": 6}}, "all methods": {"on_each_member's_sign": {"agree": 0, "disagree": 4}, "on_each_pair's_order": {"agree": 0, "disagree": 0, "too_close_to_tell": 6}}, "r²SCAN+rVV10 against rev-vdW-DF2": {"on_each_member's_sign": {"agree": 4, "disagree": 0}, "on_each_pair's_order": {"agree": 0, "disagree": 0, "too_close_to_tell": 6}, "mean_difference": -0.147, "mean_absolute_difference_as_percent_of_the_mean_size": 34.9, "mean_absolute_difference_in_changes_between_members_as_percent_of_their_mean_size": null}, "optB88-vdW against rev-vdW-DF2": {"on_each_member's_sign": {"agree": 4, "disagree": 0}, "on_each_pair's_order": {"agree": 0, "disagree": 0, "too_close_to_tell": 6}, "mean_difference": -0.0975, "mean_absolute_difference_as_percent_of_the_mean_size": 23.1, "mean_absolute_difference_in_changes_between_members_as_percent_of_their_mean_size": null}, "RPBE against rev-vdW-DF2": {"on_each_member's_sign": {"agree": 0, "disagree": 4}, "on_each_pair's_order": {"agree": 0, "disagree": 0, "too_close_to_tell": 6}, "mean_difference": 0.662, "mean_absolute_difference_as_percent_of_the_mean_size": 156.8, "mean_absolute_difference_in_changes_between_members_as_percent_of_their_mean_size": null}}}]}